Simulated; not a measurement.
{"material": "amorphous In₃₇Sn₃₄Zn₂₉ oxide", "nominal_atomic_percent": {"In": 14.65, "O": 60.4, "Sn": 13.47, "Zn": 11.49}, "how_its_cells_were_made": "The learned potential PET-MAD-S 1.6 cooled 6 melts of about 96 atoms (starting temperature 3600 to 4000 K) at 79 to 240 K/ps, with its pressure corrected to DFT's, to 45% of their starting temperature, and then to 300 K in a few ps. VASP, in r²SCAN+rVV10 without spin, then relaxed each glass's atoms and volume at 0 K. Springs kept the hot anions from pairing. So fast a quench leaves more disorder than a real glass has, and the composition may really crystallise or unmix.", "cell": "Number 6 of 6. One cell's values scatter about the glass's.", "atoms_in_the_cell": {"In": 14, "O": 58, "Sn": 13, "Zn": 11}, "structure": {"method": "A learned potential's quench, last relaxed in r²SCAN+rVV10 by our DFT code.", "cubic_cell_side_angstrom": 10.715, "positions_angstrom": {"In": [[9.62, 2.4, 1.13], [4.62, 4.86, 2.07], [3.97, 5.26, 9.16], [7.28, 4.69, 0.22], [1.64, 2.39, 3.63], [6.94, 10.43, 1.39], [2.68, 6.03, 4.13], [10.04, 5.18, 3.35], [2.13, 7.77, 1.02], [9.96, 9.46, 6.4], [9.99, 4.74, 9.05], [8.2, 8.49, 3.88], [4.4, 2.19, 0.26], [6.63, 1.17, 5.82]], "O": [[5.5, 2.76, 9.21], [0.8, 0.7, 8.38], [0.57, 3.51, 10.32], [6.65, 0.28, 7.72], [5.1, 0.64, 1.37], [7.54, 0.27, 10.13], [5.9, 5.81, 9.69], [4.08, 10.09, 3.98], [10.63, 3.2, 7.52], [3.94, 9.5, 7.17], [3.41, 4.12, 0.2], [2.72, 4.22, 2.85], [0.72, 5.84, 7.83], [9.58, 0.78, 6.02], [8.97, 7.78, 5.81], [6.65, 8.04, 7.37], [2.74, 3.61, 8.17], [5.72, 5.72, 6.55], [0.71, 6.53, 4.22], [9.02, 5.89, 10.45], [8.64, 9.31, 1.9], [8.49, 3.12, 9.99], [7.35, 10.45, 4.47], [3.67, 6.79, 2.48], [1.7, 9.24, 2.6], [0.02, 8.57, 0.34], [0.3, 3.59, 2.32], [10.68, 1.19, 2.98], [3.01, 4.57, 5.56], [3.38, 1.12, 9.28], [9.99, 9.59, 4.14], [6.57, 7.36, 4.49], [2.03, 1.3, 5.38], [8.63, 5.14, 7.46], [4.91, 2.26, 6.05], [2.68, 1.63, 1.91], [2.94, 9.67, 0.39], [8.05, 1.33, 2.22], [7.65, 2.61, 7.15], [5.74, 4.31, 3.78], [0.18, 3.83, 5.07], [3.62, 6.95, 10.51], [3.74, 7.61, 5.08], [1.64, 8.88, 8.96], [9.26, 9.38, 8.42], [5.88, 3.37, 1.21], [6.32, 6.12, 1.56], [1.26, 8.94, 6.1], [0.85, 6.16, 1.2], [8.89, 6.82, 2.66], [7.47, 8.16, 10.42], [5.58, 8.79, 1.8], [5.27, 9.07, 9.57], [10.53, 0.62, 0.35], [3.34, 6.67, 7.77], [8.38, 5.16, 4.86], [8.47, 4.12, 2.02], [8.07, 2.48, 4.62]], "Sn": [[9.06, 0.78, 4.01], [7.27, 1.89, 8.94], [0.07, 10.03, 9.6], [9.03, 3.61, 6.1], [9.08, 7.56, 0.81], [3.44, 9.8, 9.13], [7.18, 9.39, 8.81], [7.6, 6.46, 6.33], [1.46, 4.35, 6.73], [4.75, 7.58, 6.76], [3.44, 10.51, 2.17], [1.63, 4.38, 1.09], [5.53, 7.49, 0.23]], "Zn": [[4.89, 8.19, 3.56], [0.02, 10.16, 1.96], [7.04, 3.0, 2.87], [2.91, 10.2, 5.56], [0.9, 8.44, 4.2], [4.19, 2.21, 7.78], [1.6, 7.56, 7.49], [7.08, 5.76, 3.37], [4.99, 4.14, 5.57], [0.6, 1.38, 6.61], [1.57, 2.23, 9.24]]}}, "density": {"method": "The volume that VASP's r²SCAN+rVV10 gave after the learned potential's quench.", "known_error": "It was 4% from the measured density (root mean square) in 45 oxide glasses and dense films.", "g_per_cm3": 6.48}, "thermal_conductivity": {"method": "Calculated by the harmonic theory of Allen and Feldman, in r²SCAN+rVV10 without spin, by our plane-wave PAW DFT code. That relaxed the cell's atoms again at its volume, to 0.003 eV/Å, and found its force constants by perturbation theory, at 500 eV and Γ. They were interpolated to 4×4×4 wavevectors, with the long-ranged forces of the Born charges. A mode's diffusivity sums its couplings to the others by the heat flux, and we gave that sum's delta function a Gaussian's standard deviation of 1 meV, which is four spacings of the lower half of the modes. The modes have Bose–Einstein statistics, and the structure is frozen at every temperature. Anharmonicity, the long free paths of sound waves, any electrons' heat and a film's interfaces are left out.", "known_error": "It usually reads low, and it failed its check on films. For about 55 bulk oxide glasses at room temperature, it gave a median 0.8 of the measured value, and 0.65 to 1.1 for eight in ten. About a quarter of those were measured as diffusivities, which we multiplied by our own heat capacities. For 19 oxide and nitride films the median was 0.8 too, but that range was 0.5 to 1.6, and it predicted the changes between one laboratory's films no better than assuming none. In–Zn and In–Ga–Zn oxides read 0.45 to 0.75, and no oxide of Hf or Zr could be checked. Other temperatures are nearly unchecked, and the cold values can be much lower still, as Si₃N₄'s was at 100 K.", "at_300_k_w_per_m_k": 0.806, "along_x_y_and_z_at_300_k_w_per_m_k": [0.792, 0.821, 0.805], "by_temperature_w_per_m_k": {"100 K": 0.451, "150 K": 0.593, "200 K": 0.691, "250 K": 0.759, "300 K": 0.806, "400 K": 0.863, "500 K": 0.894, "600 K": 0.912}}, "dielectric_response": {"method": "Perturbation theory in r²SCAN+rVV10 by our DFT code, on a shifted 2×2×2 mesh, with the ions' part from the harmonic modes at Γ. One soft mode can dominate that part in a cell.", "known_error": "These weren't themselves checked against measurements. In 356 oxide cells both constants were a median 2% above those of a method in VASP, whose static constant erred by about 25% against measured oxides. That one was 1.6 to 1.8 times too high for five of nine films with much La or Zr, and only 0.4 to 0.6 of the four highest measured constants, those of Nb₂O₅, SrTa₂O₆, LaLuO₃ and a bismuth borate.", "electronic_dielectric_constant": 4.38, "static_dielectric_constant": 14.3, "mean_born_charges_e": {"In": 3.3, "O": -2.1, "Sn": 3.95, "Zn": 2.2}}, "notes_on_the_results": {"remarks": ["1 of the 6 melts showed Bragg peaks at first, and ended amorphous only when cooled again, faster."]}, "run_times": ["r²SCAN+rVV10 relaxation, perturbation theory with a field and Allen–Feldman sums in our DFT code (96 atoms): 575 s on 16 vCPUs (AMD EPYC)."]}